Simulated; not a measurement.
{"series": "SiH3Cl* → SiH3* + Cl* on NiSi₂(111)", "what_changes": "the layer that covers the face", "about": "These values are gathered from the members' own records, and the series may have further members that aren't given here. A pair of members is compared in the methods that have both. The methods disagree on it if two put it in opposite orders, each by more than any stated margin, and it's otherwise too close to tell if one is within that margin. Signs are counted likewise. A percentage is null where the mean size is within the margin. Agreement between methods doesn't show that they're right.", "quantities": [{"quantity": "the top above the free molecule, in eV", "methods_and_checks": ["Plane-wave PAW DFT. rev-vdW-DF2 made the structures and vibrations, from starts that learned potentials proposed, and r²SCAN+rVV10, optB88-vdW and RPBE are single points on those structures. optB88-vdW is close kin to rev-vdW-DF2, so their agreement shows little. RPBE has no dispersion, so it binds large fragments too weakly, to the slab and to each other. A star marks what is adsorbed. Energies are electronic, with no zero-point energy unless they say so. PET-MAD ran with D3 dispersion. A covered cell keeps its whole layer, and no barrier to getting through that is counted. Against 15 barriers of small molecules on Ru, Rh, Ir and NiAl, derived from measurements (three are those of functionals that match molecular beams, one of them RPBE), the mean absolute error was 0.41 eV (46% of the mean size) in rev-vdW-DF2, 0.50 (55%) in r²SCAN+rVV10, 0.35 (39%) in optB88-vdW and 0.16 (18%) in RPBE. On average rev-vdW-DF2 put the 7 from the gas 0.56 eV (77%) too low, the 5 splittings on the surface 0.29 eV (31%) too low and the 3 recombinations 0.28 eV (22%) too high. In rev-vdW-DF2, 29 differences between them of over 0.2 eV (0.87 on average) were 58% off, and 86% had the right sign. So rev-vdW-DF2 missed our pass mark (0.2 eV and 25%, with differences under 50% off and 85% right in sign). RPBE met it. Trends between faces are barely tested. No measured case had a halogen, a precursor or a large ligand, or was on Mo or a silicide. That check is of clean faces. Among spectators only two values were checked, water's binding among O on Ru and CO's barrier to burning among O on Rh (with 0.44 of a layer, against the measured 0.5), and the mean absolute error was 0.18 eV (20% of the mean size) in rev-vdW-DF2, 0.33 (37%) in r²SCAN+rVV10, 0.18 (21%) in optB88-vdW and 0.27 (30%) in RPBE. These are too few for a pass."], "members": [{"member": "none", "rev-vdW-DF2": 0.26, "r²SCAN+rVV10": 0.31, "optB88-vdW": 0.25, "RPBE": 0.91}, {"member": "PF3*, 2 in the cell, or 1.7 a nm²", "note": "On the lowest proposed path DFT couldn't converge this step's saddle, so the barrier is only an estimate, which may be too high or too low. Its own record lists doubts.", "r²SCAN+rVV10": 0.15, "optB88-vdW": 0.09, "RPBE": 0.84}, {"member": "(EtCp)*, 5 in the cell, or 3.3 a nm² (EtCp is ethylcyclopentadienyl, C7H9)", "note": "Its own record lists doubts. ", "rev-vdW-DF2": 1.15, "r²SCAN+rVV10": 1.23, "optB88-vdW": 1.01, "RPBE": 2.04}, {"member": "CH2CHCH2*, 6 in the cell, or 5.2 a nm²", "note": "On the lowest proposed path DFT couldn't converge this step's saddle, so the barrier is only an estimate, which may be too high or too low. Its own record lists doubts. ", "rev-vdW-DF2": 1.91, "r²SCAN+rVV10": 1.94, "optB88-vdW": 1.88, "RPBE": 3.24}, {"member": "CO*, 9 in the cell, or 7.8 a nm²", "note": "Its own record lists doubts. ", "r²SCAN+rVV10": 0.92, "optB88-vdW": 0.8, "RPBE": 1.47}, {"member": "Cl*, 11 in the cell, or 9.5 a nm²", "note": "Its own record lists doubts. ", "r²SCAN+rVV10": 3.09, "optB88-vdW": 2.65, "RPBE": 4.33}, {"member": "Ni*, 18 in the cell, or 15.6 a nm²", "rev-vdW-DF2": -1.47, "r²SCAN+rVV10": -1.87, "optB88-vdW": -1.24, "RPBE": -0.53}, {"member": "Si*, 18 in the cell, or 15.6 a nm²", "note": "Its own record lists doubts.", "rev-vdW-DF2": 0.45, "r²SCAN+rVV10": 0.52, "optB88-vdW": 0.43, "RPBE": 1.1}]}]}